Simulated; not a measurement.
{"formula": "Mg2ZrZn9", "space_group": "R-3m", "property": "orbital make-up of the electronic states", "method": {"name": "r²SCAN, with Löwdin's projections of the states", "program": "our DFT code", "known_error": "In our tests on 61 crystals, our DFT code and VASP agreed within 0.05 eV on a centre and 1 point on a share nine times in ten, but another choice of orbitals often changes a share by 10 to 60% of itself, and typically moves a centre by 0.1 eV, or by 0.3 for an early metal's d and 0.7 for a metal's p."}, "notes": ["Our DFT code projects the states on free atoms' orbitals, made orthogonal by Löwdin's method, and our own script averages over energy, so counts and shares are approximate.", "A shell's centre is the mean energy of the middle 80% of its filled states, over all its element's atoms, and its marks are the means around their 10% and 90% points. Its count includes its share of the bonds, so a formally empty shell has one too.", "In our tests against measurement (in arXiv:1505.05245 and arXiv:2007.11150), r²SCAN put the d states of Zn and Cd 1.6 to 3.2 eV too high.", "Energies are from the Fermi level, and states are counted down to −17 eV. A shell may have gaps between its marks, so its centre is a mean and needn't be a level. Weight in a distant band can pull a mark far out, and the centre too.", "Densities of states are of both spins, and are converged to about 5%, except beside narrow peaks and in dips. Those at the Fermi level are averaged over about 0.1 eV, so beside a steep edge they take in its tail."], "caution": "Some of these results are doubtful; see the notes after them.", "structure": {"cell": {"a": 5.143, "c": 24.642}, "sites": [["Mg", "6c", 0, 0, 0.1401], ["Zr", "3a", 0, 0, 0], ["Zn", "3b", 0, 0, 0.5], ["Zn", "6c", 0, 0, 0.3332], ["Zn", "18h", 0.1648, 0.8352, 0.2497]], "relaxed_in": "r²SCAN", "starting_structure": "a calculated one from the Alexandria database"}, "values": {"filled_shells": {"Zr 4d": {"electrons_per_atom": 3.8, "centre_eV": -1.92, "lower_mark_eV": -6.1, "upper_mark_eV": -0.2}, "Zn 3d": {"electrons_per_atom": 10.0, "centre_eV": -7.98, "lower_mark_eV": -8.7, "upper_mark_eV": -7.4}}, "states_at_the_fermi_level_per_eV_per_atom": 0.4, "mean_states_per_eV_per_atom_in_ranges_from_the_fermi_level": {"−1.5 to 0 eV": 0.31, "−0.3 to 0 eV": 0.35, "0 to 0.3 eV": 0.5, "0 to 1.5 eV": 0.33}, "shares_at_the_fermi_level_percent": {"Zr 4d": 50, "Zn 3d": 2, "the rest": 48}, "states_at_the_fermi_level_per_eV_per_atom_of_its_element": {"Zr 4d": 2.38, "Zn 3d": 0.011}}, "ground_state": {"method": "r²SCAN", "program": "our DFT code", "energy_above_hull_meV_per_atom": 47, "magnetic_order": "none"}, "repeats": [{"of": "the analysis of the shells", "report": ["Our own script projected VASP's r²SCAN states of our DFT code's structure on free atoms' orbitals, made orthogonal by Löwdin's method, so counts and shares are approximate.", "Filled states per atom, of the shells that this analysis covers, with their centre, and in brackets their mean energies around the 10% and the 90% mark: Zr 4d, 3.8 electrons at −1.91 eV (−6.07 to −0.23); Zn 3d, 10.0 electrons at −7.99 eV (−8.67 to −7.41).", "Energies are from the Fermi level, and states are counted down to −17 eV. A shell may have gaps between its marks, and a little weight in a distant band can pull either one far out."]}, {"of": "the analysis of the Fermi level", "report": ["Our own script projected VASP's r²SCAN states of our DFT code's structure on free atoms' orbitals, made orthogonal by Löwdin's method, so counts and shares are approximate.", "States at the Fermi level, per eV and per atom of each element: Zr 4d 2.206 and Zn 3d 0.009. So the states there are 50% Zr 4d, 2% Zn 3d and 48% in other orbitals.", "All the states, of both spins, per eV and atom: 0.366 at the Fermi level. Below it they average 0.349 over 0.3 eV and 0.304 over 1.5 eV, and above it 0.503 and 0.327.", "Within 1.5 eV of the Fermi level, and averaged over about 0.1 eV, that density is highest (0.56) at +0.15 eV, and stays above half of that from −0.53 to +0.58 eV. It is lowest (0.21) at +1.05 eV."]}], "notes_on_the_results": {"notes": ["Within 1.5 eV of the Fermi level the density of states, per eV and atom and averaged over about 0.1 eV, is highest (0.56) at +0.15 eV. It stays above half of that from −0.53 to +0.58 eV. Within 1.5 eV of the Fermi level it is lowest (0.21) at +1.05 eV.", "The rest of the states lies in shells that aren't named, such as most elements' outer s, or in no orbital, as between the atoms. At the Fermi level it is so large that the named shells are a poor description. Most metals' empty p shells aren't projected on, so their neighbours' counts and shares take in part of that weight."]}, "run_times": {"this_property": ["Our DFT code, r²SCAN single point with density of states (12 atoms, 8×8×8 k-mesh, 15×15×15 k-mesh for the density of states): 28 s on 16 vCPUs (AMD EPYC)."]}}